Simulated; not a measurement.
{"series": "COH* → OH* + C* on Rh(111)", "what_changes": "the layer that covers the face", "about": "These values are gathered from the members' own records, and the series may have further members that aren't given here. A pair of members is compared in the methods that have both. The methods disagree on it if two put it in opposite orders, each by more than any stated margin, and it's otherwise too close to tell if one is within that margin. Signs are counted likewise. A percentage is null where the mean size is within the margin. Agreement between methods doesn't show that they're right.", "quantities": [{"quantity": "the top above the reactants, in eV", "methods_and_checks": ["Plane-wave PAW DFT. rev-vdW-DF2 made the structures and vibrations, from starts that learned potentials proposed, and r²SCAN+rVV10, optB88-vdW and RPBE are single points on those structures. optB88-vdW is close kin to rev-vdW-DF2, so their agreement shows little. RPBE has no dispersion, so it binds large fragments too weakly, to the slab and to each other. A star marks what is adsorbed. Energies are electronic, with no zero-point energy unless they say so. PET-MAD ran with D3 dispersion. A covered cell keeps its whole layer, and no barrier to getting through that is counted. Against 15 barriers of small molecules on Ru, Rh, Ir and NiAl, derived from measurements (three are those of functionals that match molecular beams, one of them RPBE), the mean absolute error was 0.41 eV (46% of the mean size) in rev-vdW-DF2, 0.50 (55%) in r²SCAN+rVV10, 0.35 (39%) in optB88-vdW and 0.16 (18%) in RPBE. On average rev-vdW-DF2 put the 7 from the gas 0.56 eV (77%) too low, the 5 splittings on the surface 0.29 eV (31%) too low and the 3 recombinations 0.28 eV (22%) too high. In rev-vdW-DF2, 29 differences between them of over 0.2 eV (0.87 on average) were 58% off, and 86% had the right sign. So rev-vdW-DF2 missed our pass mark (0.2 eV and 25%, with differences under 50% off and 85% right in sign). RPBE met it. Trends between faces are barely tested. No measured case had a halogen, a precursor or a large ligand, or was on Mo or a silicide. That check is of clean faces. Among spectators only two values were checked, water's binding among O on Ru and CO's barrier to burning among O on Rh (with 0.44 of a layer, against the measured 0.5), and the mean absolute error was 0.18 eV (20% of the mean size) in rev-vdW-DF2, 0.33 (37%) in r²SCAN+rVV10, 0.18 (21%) in optB88-vdW and 0.27 (30%) in RPBE. These are too few for a pass."], "members": [{"member": "none", "rev-vdW-DF2": 1.71, "r²SCAN+rVV10": 1.7, "optB88-vdW": 1.69, "RPBE": 1.79}, {"member": "O*, 6 in the cell, or 6.0 a nm²", "rev-vdW-DF2": 1.94, "r²SCAN+rVV10": 1.93, "optB88-vdW": 1.94, "RPBE": 2.11}], "agreement": {"margin": 0.05, "all methods but RPBE": {"on_each_member's_sign": {"agree": 2, "disagree": 0}, "on_each_pair's_order": {"agree": 1, "disagree": 0}}, "all methods": {"on_each_member's_sign": {"agree": 2, "disagree": 0}, "on_each_pair's_order": {"agree": 1, "disagree": 0}}, "r²SCAN+rVV10 against rev-vdW-DF2": {"on_each_member's_sign": {"agree": 2, "disagree": 0}, "on_each_pair's_order": {"agree": 1, "disagree": 0}, "mean_difference": -0.01, "mean_absolute_difference_as_percent_of_the_mean_size": 0.5, "mean_absolute_difference_in_changes_between_members_as_percent_of_their_mean_size": 0.0}, "optB88-vdW against rev-vdW-DF2": {"on_each_member's_sign": {"agree": 2, "disagree": 0}, "on_each_pair's_order": {"agree": 1, "disagree": 0}, "mean_difference": -0.01, "mean_absolute_difference_as_percent_of_the_mean_size": 0.5, "mean_absolute_difference_in_changes_between_members_as_percent_of_their_mean_size": 8.7}, "RPBE against rev-vdW-DF2": {"on_each_member's_sign": {"agree": 2, "disagree": 0}, "on_each_pair's_order": {"agree": 1, "disagree": 0}, "mean_difference": 0.125, "mean_absolute_difference_as_percent_of_the_mean_size": 6.8, "mean_absolute_difference_in_changes_between_members_as_percent_of_their_mean_size": 39.1}}}]}